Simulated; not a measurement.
{"formula": "PtS2O6F2", "space_group": "P-3", "property": "one free layer's structure and bands, and the energy to peel it off the crystal", "method": {"name": "r²SCAN+rVV10, with HSE06 for the gap that is marked so", "program": "dft", "known_error": "Layers with moments or a Hubbard U are all but untested against measurement, and in our tests of r²SCAN+rVV10 on others its exfoliation energies lay within the wide scatter of measurements for three crystals and 35% under the one measurement for a fourth, the gaps of 11 monolayers were on average a fifth narrower than tunnelling spectra give on a substrate (which itself narrows them), and the ionisation energies of three dichalcogenides were within 0.15 eV of the usual values on a substrate, so that with the narrow gaps their affinities came out 0.4 to 0.6 eV too large, while wide-gap BN's ionisation energy was 1.5 eV too small. Those tests were all without HSE06."}, "notes": ["Here k is in the reciprocal vectors of the layer's cell.", "The layer's other figures leave out spin–orbit coupling.", "The free layer keeps the order of spins that it has within the crystal, and no other was tried.", "The shortest contact between the crystal's layers is F–F.", "The layer was relaxed with about 14 Å of vacuum between its images, keeping its symmetry, and wasn't tested for distortions or unstable vibrations. Its cell is converged to about 0.3% by its stress, with any steps made between relaxations in fixed cells.", "The space group and the ground state are the bulk crystal's, as are the sizes of the errors in the later notes, though their warnings about the method hold for the layer too.", "The remaining notes are on the crystal's structure and ground state.", "Without a U, the gap in r²SCAN+rVV10 of a compound with moments on an open d shell can be several times too narrow.", "With spin–orbit coupling a gap in r²SCAN+rVV10 is usually too narrow, so it needn't be nearer the real one than the gap without.", "The magnetic orders were compared without spin–orbit coupling, which is strong on Pt, and can change which is lowest.", "r²SCAN+rVV10 can choose the wrong magnetic order, or give one to a crystal that really has none."], "caution": "Some of these results are doubtful; see the notes after them.", "structure": {"free_layer": {"layer_group_in_its_standard_setting": "p-3", "cell": {"a": 4.978, "b": 4.978, "gamma": 120.0}, "columns": ["element", "x", "y", "height_Å", "moment_within_its_sphere_μB"], "atoms": [["Pt", 0.0, 0.0, 0.0, 1.34], ["S", 0.3333, 0.6667, -1.682, 0.01], ["S", 0.6667, 0.3333, 1.682, 0.01], ["O", 0.0495, 0.3832, -1.342, 0.05], ["O", 0.3337, 0.9505, -1.342, 0.05], ["O", 0.6168, 0.6663, -1.342, 0.05], ["O", 0.3832, 0.3337, 1.342, 0.05], ["O", 0.6663, 0.0495, 1.342, 0.05], ["O", 0.9505, 0.6168, 1.342, 0.05], ["F", 0.3333, 0.6667, -3.241, 0.01], ["F", 0.6667, 0.3333, 3.241, 0.01]], "relaxed_in": "r²SCAN+rVV10"}, "bulk_crystal": {"cell": {"a": 4.989, "c": 6.981}, "sites": [["Pt", "1a", 0, 0, 0], ["S", "2d", "1/3", "2/3", 0.24], ["O", "6g", 0.0506, 0.3833, 0.1914], ["F", "2d", "1/3", "2/3", 0.4634]], "relaxed_in": "r²SCAN+rVV10", "starting_structure": "a calculated one from the Alexandria database"}}, "values": {"exfoliation_energy_meV_per_Å2": 12.3, "exfoliation_energy_meV_per_atom": 24, "exfoliation_energy_from_a_better_stacking_meV_per_Å2": 12.6, "layer_band_gap_eV": 1.98, "layer_gap_is_direct": false, "layer_least_direct_gap_within_one_spin_eV": 2.8, "layer_valence_top_at": "M", "layer_conduction_bottom_at": "a point near k = (0.14, 0.25)", "layer_band_gap_hse06_eV": 3.39, "layer_band_gap_with_spin_orbit_eV": 1.83, "layer_ionisation_energy_eV": 6.5, "layer_electron_affinity_eV": 4.52, "layer_magnetic_order": "ferromagnetic", "layer_net_moment_μB_per_formula_unit": 2.0, "layer_thickness_between_outermost_nuclei_Å": 6.48, "layer_strain_when_freed_percent": -0.2, "layer_spacing_in_the_crystal_Å": 6.98, "shortest_contact_between_layers_Å": 2.93}, "ground_state": {"method": "r²SCAN+rVV10", "program": "dft", "energy_above_hull_meV_per_atom": 79, "magnetic_order": "ferromagnetic", "kind_of_order_is_decided_in_this_method": false}, "notes_on_the_results": {"notes": ["By an estimate from runs of rigid layers, the crystal would gain 0.3 meV/Å² by sliding its layers to another stacking.", "The edges of the layer's gap belong to opposite spins.", "Where the edges lie is less sure than the gap, since other valleys may come close.", "In HSE06, by the DFT code, at the same positions and without spin–orbit coupling, the layer's gap is 3.39 eV. The crystal's gap in HSE06 is 3.36 eV.", "In the DFT code's r²SCAN+rVV10, the layer's gap is 1.83 eV with spin–orbit coupling and 1.98 eV without. The run with the coupling was started with the spins along the layer's normal.", "The remaining notes are on the crystal's structure and ground state.", "The magnetic order is undecided, since the lowest states are too close to rank with confidence."]}, "run_times": {"this_property": ["r²SCAN+rVV10 single point, 5 runs (11 atoms, spin-polarised): from 8 s to 15 s (both of those: 100 k-points) on 4 vCPUs (AMD EPYC), summing to 55 s.", "r²SCAN+rVV10 single point (11 atoms, 100 k-points, spin-polarised): 6 s on 16 vCPUs (AMD EPYC).", "r²SCAN+rVV10 relaxation in a fixed cell, 3 runs (11 atoms, 25 k-points, spin-polarised, cell with vacuum): from 9 s to 12 s (both of those: 6 steps) on 16 vCPUs (AMD EPYC), summing to 31 s.", "r²SCAN+rVV10 single point with band energies, 5 runs (11 atoms, spin-polarised, cell with vacuum): from 9 s (16 k-points, bands at 18 k-points) to 13 s (25 k-points, bands at 56 k-points) on 16 vCPUs (AMD EPYC), summing to 59 s.", "HSE06 single point with band energies, 2 runs (11 atoms, spin-polarised): 21 s (48 k-points, bands at 2 k-points) and 23 s (25 k-points, bands at 3 k-points, cell with vacuum) on 16 vCPUs (AMD EPYC).", "r²SCAN+rVV10+SOC single point with band energies, 2 runs (11 atoms, 16 k-points, cell with vacuum): 14 s (with a search for the band edges over many further k-points) and 18 s (bands at 18 k-points) on 16 vCPUs (AMD EPYC).", "Together these used 50 vCPU-minutes."]}}